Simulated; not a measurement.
{"formula": "MoCrSi4", "space_group": "C2/m", "property": "Bader charges", "method": {"name": "r²SCAN, with Bader's analysis of the density", "program": "our DFT code", "known_error": "In our tests on over 100 crystals, our DFT code's and VASP's mean charges of an element differed by 0.01 e in the median, and by about 0.3 e at most, in perchlorates, where our DFT code's match a calculation with all the electrons."}, "notes": ["A Bader charge is not an oxidation state: in a salt it's usually smaller, and in an alloy it also counts how the atoms share the space.", "Our own script averages the atoms' charges, and gives any maximum of the density on a bond between two like atoms of a non-metal or metalloid to those atoms.", "Electrons between the atoms, as in an electride, count as an atom's unless the density has a maximum there.", "The remaining notes are on the crystal's structure and ground state.", "r²SCAN puts the magnetic metals Cr, Fe and Co too low in energy beside many of their compounds, so one that has been made can seem unstable, most of all where that element is among its competing phases."], "values": {"mean_charges_e": {"Mo": 0.11, "Cr": 0.42, "Si": -0.13}, "mean_basin_volumes_Å3": {"Mo": 14.1, "Cr": 10.3, "Si": 12.7}}, "structure": {"cell": {"a": 8.271, "b": 3.139, "c": 6.253, "beta": 112.13}, "sites": [["Mo", "2a", 0, 0, 0], ["Cr", "2c", 0, 0, 0.5], ["Si", "4i", 0.3363, 0, 0.6601], ["Si", "4i", 0.3371, 0, 0.1776]], "relaxed_in": "r²SCAN", "starting_structure": "a calculated one from the Alexandria database"}, "ground_state": {"method": "r²SCAN", "program": "our DFT code", "energy_above_hull_meV_per_atom": 24, "magnetic_order": "none"}, "run_times": {"this_property": ["Our DFT code, r²SCAN single point with Bader charges (6 atoms, 1,152 k-points): 16 s on 4 vCPUs (AMD EPYC)."]}}